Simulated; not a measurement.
{"formula": "HgCdSeS", "space_group": "R3m", "property": "point defect", "of": {"defect": "Hg vacancy"}, "method": {"name": "r²SCAN+rVV10 supercell at one k-point, searched from several starting structures in PBEsol, corrected for its size, and set against HSE06's band edges", "program": "VASP 6.6.1, with our DFT code for the band edges and the permittivity, and pydefect 0.10.1 for the correction"}, "notes": ["The remaining notes are on the crystal's structure and ground state.", "The ground state's two gaps alone don't show whether spin–orbit coupling has inverted the bands."], "caution": "Some of these results are doubtful; see the notes after them.", "values": {"host_band_gap_eV": 0.69, "stable_charges": [2, 0, -2], "further_charges_may_be_stable": true, "transition_levels": [{"charges": "+2/0", "above_valence_band_eV": 0.12, "below_conduction_band_eV": 0.57}, {"charges": "0/-2", "above_valence_band_eV": 0.35, "below_conduction_band_eV": 0.34}], "formation_energy_with_fermi_level_at_valence_band_top_eV": {"+2": 1.17, "0": 1.41, "-2": 2.11}, "formation_energy_with_fermi_level_in_mid_gap_eV": 1.41, "growth_for_these_energies": {"favours_the_defect": "most", "chemical_potentials_from_elements_at_0_K_eV": {"Hg": -0.51}, "in_equilibrium_with": ["the phases into which the crystal would decompose, in its place", "elemental Se", "solid HgSe from the Materials Project"]}, "opposite_growth": {"chemical_potentials_from_elements_at_0_K_eV": {"Hg": 0.0}, "in_equilibrium_with": ["the phases into which the crystal would decompose, in its place", "elemental Hg"], "adds_to_formation_energy_eV": 0.51}}, "structure": {"cell": {"a": 4.239, "c": 20.782}, "sites": [["Hg", "3a", 0, 0, 0], ["Cd", "3a", 0, 0, 0.4917], ["Se", "3a", 0, 0, 0.6192], ["S", "3a", 0, 0, 0.1227]], "relaxed_in": "r²SCAN+rVV10", "starting_structure": "a calculated one from the Alexandria database"}, "ground_state": {"method": "r²SCAN+rVV10", "program": "our DFT code", "energy_above_hull_meV_per_atom": 37, "magnetic_order": "none"}, "notes_on_the_results": {"notes": ["Charges from +2 to −2 were calculated, in a supercell of 48 atoms whose images lie 11.2 Å apart. There, at one mean-value k-point, away from Γ, VASP relaxed 23 defect structures with PBEsol, and then, with r²SCAN+rVV10, the best at each charge that the defect held. A relaxation stops, often at its first step in the second functional, once it is predicted to gain under 4 meV more in the first or 8 meV in the second, and that gain is counted. One that runs out of steps may have up to 50 meV left. The size correction (after Kumagai and Oba) uses a static permittivity of 13.1 to 15.6 by axis, from our DFT code's perturbation theory with r²SCAN. That functional gives this crystal a direct gap of only 0.21 eV, so the permittivity is a rough one, from a coarse k-mesh that avoids the points of high symmetry.", "Aligned by the mean electrostatic potential, HSE06's valence-band top lies 0.26 eV below r²SCAN+rVV10's, and its conduction-band bottom 0.28 eV above r²SCAN+rVV10's, whose gap is 0.16 eV with the supercell's settings. These values leave out spin–orbit coupling, which narrows the ground state's gap by 0.08 eV. Unless it is said below, a deep level stays put while those edges move, so its depth changes by that edge's shift.", "The level (+2/0) takes more than one electron at once, and there the charge +1 lies at most 0.12 eV higher (which is what a free hole adds to the charge of 0), so the size of any negative U isn't known. The level (0/−2) takes more than one electron at once (negative U), and there the charge −1 lies 0.22 eV higher by a hydrogen-like estimate.", "At a charge of −2, its nearest S (at first 2.55 Å away) moves about 0.15 Å inwards, and its 3 nearest Se (at first 2.64 Å away) move about 0.45 Å inwards. At a charge of 0, one Se atom nearby moves 1.1 Å towards the site, and then has 1 Se at 2.43 Å, 1 Hg at 2.68 Å and 1 Cd at 2.73 Å, while one other Se atom moves 0.8 Å towards the site. At a charge of +2, one Se atom nearby moves 2.0 Å towards the site, and then has 2 Se at 2.39 Å.", "These energies put the crystal 37 meV per atom above its competing phases of other formulas, so it is taken as level with them, which narrows the chemical potentials' range or fixes them.", "At a charge of 0 or above, the vacancy's holes can bond the anions around it in many ways. So further starting structures brought those anions together, or moved one towards the empty site. The most promising new structures, if any, were also relaxed in r²SCAN+rVV10, and count where it finds them clearly lower. A still lower one isn't ruled out. That near the valence-band top, and at so high a charge, (+2/0) may not lie in the gap at all, given the error of the correction for the cell's size.", "The level (+2/0) lies inside r²SCAN's own valence band, and would leave the gap if it moved with that edge to HSE06's. Only the nearest neighbours are listed, so longer bonds may be left out.", "The remaining notes are on the crystal's structure and ground state.", "In r²SCAN+rVV10, a gap as narrow as this crystal's is often half the real one, or less."], "on_the_method": {"known_error": "This sort of defect wasn't checked systematically, but donors' levels deeper than 0.1 eV were 0.4 eV from measured ones on average, and anion vacancies' 0.6 eV; formation energies were 0.5 eV off for Schottky and Frenkel pairs, nearly all in halides, and a like calculation of neutral oxygen vacancies was 0.8 eV off."}}, "run_times": {"this_property": ["Our DFT code, r²SCAN single point, 2 runs (4 atoms): 6 s (108 k-points) and 12 s (392 k-points) on 4 vCPUs (AMD EPYC).", "Our DFT code, r²SCAN single point with band energies, 4 runs (4 atoms, 242 k-points): from 7 s (bands at 12 k-points) to 20 s (bands at 150 k-points) on 4 vCPUs (AMD EPYC), summing to 45 s.", "Our DFT code, HSE06 single point with band energies, 2 runs (4 atoms, 196 k-points): 29 s (bands at 1 k-point) and 58 s (bands at 3 k-points) on 16 vCPUs (AMD EPYC).", "Our DFT code, r²SCAN single point with band energies (4 atoms, 196 k-points, bands at 4 k-points): 8 s on 4 vCPUs (Intel Xeon Platinum 8488C).", "Our DFT code, r²SCAN DFPT permittivity and Born charges with their ground state (4 atoms, 108 k-points): 4.6 min on 4 vCPUs (Intel Xeon Platinum 8259CL).", "Our DFT code, r²SCAN DFPT Γ-point phonons with their ground state (4 atoms, 108 k-points): 3.9 min on 4 vCPUs (Intel Xeon 6975P-C).", "pydefect, finite-size charge corrections, 20 runs: 2 to 4 s each on 4 vCPUs, summing to 48 s.", "Its runs, timed or not, include those on the perfect crystal, and any on an element, but not those behind its hull of competing phases."]}}